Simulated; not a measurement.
{"formula": "Rb2TlSb2", "space_group": "C2/m", "property": "orbital make-up of the electronic states", "method": {"name": "r²SCAN+rVV10, with Löwdin's projections of the states", "program": "our DFT code", "known_error": "In our tests on 61 crystals, our DFT code and VASP agreed within 0.05 eV on a centre and 1 point on a share nine times in ten, but another choice of orbitals often changes a share by 10 to 60% of itself, and typically moves a centre by 0.1 eV, or by 0.3 for an early metal's d and 0.7 for a metal's p."}, "notes": ["Our DFT code projects the states on free atoms' orbitals, made orthogonal by Löwdin's method, and our own script averages over energy, so counts and shares are approximate.", "A shell's centre is the mean energy of the middle 80% of its filled states, over all its element's atoms, and its marks are the means around their 10% and 90% points. Its count includes its share of the bonds, so a formally empty shell has one too.", "Energies are from the Fermi level, and states are counted down to −17 eV. A shell may have gaps between its marks, so its centre is a mean and needn't be a level. Weight in a distant band can pull a mark far out, and the centre too.", "Densities of states are of both spins, and are converged to about 5%, except beside narrow peaks and in dips. Those at the Fermi level are averaged over about 0.1 eV, so beside a steep edge they take in its tail.", "The empty d shell of Rb isn't projected on, though those of Ca, Sr and Ba are. So the other atoms' figures take in part of that weight, and can read up to about a fifth higher than they would beside one of those three.", "The rest of the states lies in shells that aren't named, such as most elements' outer s, or in no orbital, as between the atoms. Most metals' empty p shells aren't projected on, so their neighbours' counts and shares take in part of that weight.", "These states are calculated without spin–orbit coupling, which would split Rb 4p, Sb 5p and Tl 6p."], "values": {"filled_shells": {"Rb 4p": {"electrons_per_atom": 6.0, "centre_eV": -12.24, "lower_mark_eV": -12.5, "upper_mark_eV": -12.0}, "Tl 6s": {"electrons_per_atom": 1.7, "centre_eV": -6.02, "lower_mark_eV": -8.7, "upper_mark_eV": -2.0}, "Tl 6p": {"electrons_per_atom": 1.7, "centre_eV": null, "lower_mark_eV": null, "upper_mark_eV": -0.6}, "Sb 5s": {"electrons_per_atom": 1.7, "centre_eV": -8.83, "lower_mark_eV": -10.7, "upper_mark_eV": -5.6}, "Sb 5p": {"electrons_per_atom": 3.8, "centre_eV": -1.94, "lower_mark_eV": -5.3, "upper_mark_eV": -0.4}}, "states_at_the_fermi_level_per_eV_per_atom": 0.46, "mean_states_per_eV_per_atom_in_ranges_from_the_fermi_level": {"−1.5 to 0 eV": 0.46, "−0.3 to 0 eV": 0.5, "0 to 0.3 eV": 0.34, "0 to 1.5 eV": 0.3}, "shares_at_the_fermi_level_percent": {"Sb 5p": 67, "Tl 6p": 12, "Tl 6s": 10, "Sb 5s": 3, "the rest": 7}, "states_at_the_fermi_level_per_eV_per_atom_of_its_element": {"Tl 6s": 0.24, "Tl 6p": 0.28, "Sb 5s": 0.029, "Sb 5p": 0.78}}, "structure": {"cell": {"a": 12.433, "b": 5.805, "c": 12.275, "beta": 120.4}, "sites": [["Rb", "4i", 0.0061, 0, 0.1861], ["Rb", "4i", 0.1822, 0, 0.6005], ["Tl", "4i", 0.2753, 0, 0.1399], ["Sb", "4i", 0.3697, 0, 0.9469], ["Sb", "4i", 0.4825, 0, 0.6059]], "relaxed_in": "r²SCAN+rVV10", "starting_structure": "a calculated one from the Alexandria database"}, "ground_state": {"method": "r²SCAN+rVV10", "program": "our DFT code", "energy_above_hull_meV_per_atom": 44, "magnetic_order": "none"}, "notes_on_the_results": {"notes": ["Part of Tl 6p lies far down, among the s bands, which pull its lower mark down to −9.7 eV, and can pull its centre too, which comes out at −3.01 eV, so neither is given as a value.", "Within 1.5 eV of the Fermi level the density of states, per eV and atom and averaged over about 0.1 eV, is highest (0.65) at the lower end of that range. Within 1.5 eV of the Fermi level it is lowest (0.10) at +0.85 eV."]}, "run_times": {"this_property": ["Our DFT code, r²SCAN+rVV10 single point with density of states (10 atoms, 7×7×7 k-mesh, 13×13×13 k-mesh for the density of states): 2.9 min on 16 vCPUs (Intel Xeon)."]}}